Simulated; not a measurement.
{"formula": "U2Co21B6", "space_group": "Fm-3m", "property": "plasma frequency and Fermi velocity", "method": {"name": "r²SCAN", "program": "The DFT code and BoltzTraP2 26.3.1", "known_error": "In our tests on 28 metals, its plasma frequencies missed the measured ones by 13% in the median and were mostly too high, most of all in the magnets Fe and FeSn, at 1.7 and 2.6 times the measured."}, "notes": ["BoltzTraP2 interpolated the bands from 3276 irreducible k-points. The sums over the Fermi surface are at 300 K, without spin–orbit coupling. The plasma frequency is Drude's, unscreened. All electrons are taken to have one mean free path λ, which isn't calculated. Correlations that make electrons heavier are left out.", "In reality an actinide's 5f bands are much changed by spin–orbit coupling and by correlation, which are left out, so these figures are only a rough guide wherever those bands reach the Fermi level.", "These are the figures of the magnetic order that is given, and can change much with that order.", "The remaining notes are on the crystal's structure and ground state.", "r²SCAN puts the magnetic metals Cr, Fe and Co too low in energy beside many of their compounds, so one that has been made can seem unstable, most of all where that element is among its competing phases.", "A partly filled 5f shell has several states in r²SCAN, and a calculation can end in one that is up to 0.1 eV per atom above the lowest, with another gap and another ranking of the magnetic orders. In our tests, r²SCAN's volumes for metals with moments on uranium ran from 4% too small to 7% too large.", "DFT can miss strong correlation in the 5f bands of uranium, so the real states at the Fermi level may be quite different.", "r²SCAN can give a metal moments that are too large, or that the real one lacks, and can choose the wrong order."], "caution": "The crystal's structure or ground state is in some doubt; see the notes after the results.", "structure": {"cell": {"a": 10.554}, "sites": [["U", "8c", 0.25, 0.25, 0.25], ["Co", "4a", 0, 0, 0], ["Co", "32f", 0.3829, 0.3829, 0.3829], ["Co", "48h", 0, 0.1697, 0.1697], ["B", "24e", 0.2737, 0, 0]], "relaxed_in": "r²SCAN", "starting_structure": "a measured one from the Crystallography Open Database"}, "values": {"plasma_frequency_eV": 2.19, "rms_fermi_velocity_1e5_m_per_s": 1.5, "resistivity_times_mean_free_path_1e-16_ohm_m2": 20.1, "spin_polarisation_of_current_percent": 22}, "ground_state": {"method": "r²SCAN", "program": "dft", "energy_above_hull_meV_per_atom": 6, "magnetic_order": "ferrimagnetic"}, "notes_on_the_results": {"notes": ["The mean plasma frequency is 1.71 eV for the majority spin and 1.37 eV for the minority spin, which add in squares. In these sums the two spins have 0.08 and 0.75 states per eV and atom, with root-mean-square velocities of 3.73 and 0.98 × 10⁵ m/s. With one relaxation time, the current's spin polarisation is 22%, in favour of the majority spin.", "The remaining notes are on the crystal's structure and ground state.", "The ground state's moments on uranium are the spins alone, without the orbital moments that spin–orbit coupling brings. The real moments on uranium, and their order, may be quite different, and in many such metals they vanish."]}, "run_times": {"this_property": ["r²SCAN single point with band energies, 44 runs (29 atoms, 7×7×7 k-mesh, spin-polarised): from 21 s (bands at 20 k-points) to 3.2 min (bands at 160 k-points) on 16 vCPUs, summing to 56 min.", "BoltzTraP2, band interpolation and Boltzmann transport, 6 runs (29 atoms): from 6 s (29 bands, 20 irreducible k-points) to 45 s (30 bands, 1,240 irreducible k-points) on 4 vCPUs (Intel Xeon), summing to 89 s.", "BoltzTraP2, band interpolation and Boltzmann transport (29 atoms, 30 bands, 3,276 irreducible k-points): 3.3 min on 32 vCPUs (Intel Xeon).", "Together these used 17 vCPU-hours."]}}